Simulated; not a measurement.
{"formula": "Na3Ce3GeS8", "space_group": "R-3m", "property": "Bader charges", "method": {"name": "r²SCAN+rVV10, with Bader's analysis of the density", "program": "our DFT code", "known_error": "In our tests on over 100 crystals, our DFT code's and VASP's mean charges of an element differed by 0.01 e in the median, and by about 0.3 e at most, in perchlorates, where our DFT code's match a calculation with all the electrons."}, "notes": ["Sites are numbered by element in the order of the structure's list, and are given only where an element's atoms differ by 0.05 e or more.", "A Bader charge is not an oxidation state: in a salt it's usually smaller, and in an alloy it also counts how the atoms share the space.", "Our own script averages the atoms' charges, and gives any maximum of the density on a bond between two like atoms of a non-metal or metalloid to those atoms.", "Electrons between the atoms, as in an electride, count as an atom's unless the density has a maximum there.", "The remaining notes are on the crystal's structure and ground state.", "r²SCAN leaves the 4f electron of trivalent Ce at the Fermi level, which can make an insulator a metal. A partly filled 4f shell has several states in r²SCAN, and a calculation can end in one that is up to 0.1 eV per atom above the lowest.", "r²SCAN+rVV10 can give a metal moments that are too large, or that the real one lacks, and can choose the wrong order."], "caution": "The crystal's structure or ground state is in some doubt; see the notes after the results.", "structure": {"cell": {"a": 8.084, "c": 19.324}, "sites": [["Na", "9d", 0.5, 0, 0.5], ["Ce", "9e", 0.5, 0, 0], ["Ge", "3a", 0, 0, 0], ["S", "6c", 0, 0, 0.2534], ["S", "18h", 0.1637, 0.8363, 0.0732]], "relaxed_in": "r²SCAN+rVV10", "starting_structure": "a calculated one from the Alexandria database"}, "values": {"mean_charges_e": {"Na": 0.86, "Ce": 1.94, "Ge": 0.94, "S": -1.17}, "charges_of_unlike_sites_e": {"S1": -1.28, "S2": -1.13}, "mean_basin_volumes_Å3": {"Na": 9.4, "Ce": 19.0, "Ge": 16.4, "S": 32.7}}, "ground_state": {"method": "r²SCAN+rVV10", "program": "our DFT code", "energy_above_hull_meV_per_atom": 104, "magnetic_order": "ferromagnetic", "kind_of_order_is_decided_in_this_method": false}, "notes_on_the_results": {"notes": ["The remaining notes are on the crystal's structure and ground state.", "The magnetic order is undecided, since the lowest states are too close to rank with confidence.", "The ground state's Fermi level lies less than 0.1 eV below a gap of about 0.3 eV, with 2 holes between them for every 15 atoms."]}, "run_times": {"this_property": ["Our DFT code, r²SCAN+rVV10 single point with Bader charges (15 atoms, 400 k-points, spin-polarised): 3.0 min on 16 vCPUs (Intel Xeon)."]}}